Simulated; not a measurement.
{"formula": "C9H9ClO", "space_group": "Fdd2", "property": "refractive index and optical absorption", "method": {"name": "r²SCAN+rVV10 by independent particles, moved to HSE06's gap, without excitons, local fields, phonons or spin–orbit coupling", "program": "dft", "known_error": "In our tests on three crystals of molecules or rare-gas atoms the refractive index was 6 to 9% too high, partly because their relaxed cells are denser than the measured ones."}, "notes": ["Local fields, which are strong in a molecule or a molecular ion, would lower the index most along its bonds, and can halve the birefringence, though they hardly changed a carbonate's.", "The onsets rest on HSE06's gap, which is too narrow in such crystals, and leave out excitons, which lower a real edge and so take back much of that error, or reverse it. In our two tests, that gap lay 0.3 and 0.4 eV above the measured edge of absorption.", "The remaining notes are on the crystal's structure and ground state.", "In a crystal of molecules, the gap in r²SCAN+rVV10 was typically 35 to 45% narrower than by G₀W₀ in our tests."], "values": {"refractive_index_at_long_wavelengths": 1.75, "electronic_permittivity": 3.06, "refractive_index_at_589_nm": 1.8, "refractive_index_at_589_nm_by_polarisation": {"along a": 1.77, "along b": 1.97, "along c": 1.62}, "birefringence_at_long_wavelengths": 0.305, "birefringence_at_589_nm": 0.352, "abbe_number": 22, "onset_of_direct_absorption_at_1_per_μm_eV": 4.33, "onset_above_band_gap_eV": 0.19, "onset_of_direct_absorption_at_10_per_μm_eV": 4.41, "direct_absorption_at_589_nm_per_μm": 0, "efficiency_of_an_ideal_solar_cell_0.5_μm_thick_by_direct_absorption_percent": 0.0}, "structure": {"cell": {"a": 18.364, "b": 44.989, "c": 3.807}, "sites": [["C", "16b", 0.0411, 0.1872, 0], ["C", "16b", 0.0547, 0.2166, 0.9169], ["C", "16b", 0.0745, 0.1338, 0.0167], ["C", "16b", 0.079, 0.4522, 0.9159], ["C", "16b", 0.0914, 0.165, 0.9166], ["C", "16b", 0.0937, 0.4227, 0.9974], ["C", "16b", 0.0973, 0.0786, 0.9879], ["C", "16b", 0.1199, 0.2237, 0.7512], ["C", "16b", 0.1242, 0.3595, 0.1573], ["H", "16b", 0.0088, 0.319, 0.6343], ["H", "16b", 0.0157, 0.2338, 0.9807], ["H", "16b", 0.029, 0.4584, 0.7843], ["H", "16b", 0.0451, 0.0746, 0.8585], ["H", "16b", 0.0539, 0.4059, 0.9264], ["H", "16b", 0.072, 0.3635, 0.2893], ["H", "16b", 0.0887, 0.0756, 0.2693], ["H", "16b", 0.1142, 0.3117, 0.1487], ["H", "16b", 0.1116, 0.362, 0.8787], ["O", "16b", 0.0199, 0.1283, 0.1904], ["Cl", "16b", 0.113, 0.0105, 0.3916]], "relaxed_in": "r²SCAN+rVV10", "starting_structure": "a measured one from the Crystallography Open Database"}, "ground_state": {"method": "r²SCAN+rVV10", "program": "dft", "energy_above_hull_meV_per_atom": 173, "magnetic_order": "none"}, "notes_on_the_results": {"notes": ["Every transition is moved up by 1.00 eV, which makes the least direct gap 4.14 eV, as in HSE06. That is also its band gap.", "The transition across r²SCAN+rVV10's least direct gap, at Γ, is weak: its Kane energy 2|p|²/m is 0.02 eV, as a mean over polarisations (0.03 along a, 0.00 along b and 0.03 along c). Several states lie at each end, and the Kane energy is summed over those at one end. The first transition at that point whose mean Kane energy is 1 eV or more lies 0.30 eV higher.", "The polarisations' onsets lie close together: their spread, from where one reaches 1 per μm to where all do, is 0.08 eV.", "Up to 11 eV, the mean ε₂, smoothed by 0.1 eV, has 6 peaks, of which the lowest in energy and the most prominent are 3.1 at 4.6 eV, 3.6 at 5.1 eV, 2.6 at 6.0 eV and 4.2 at 6.5 eV.", "The remaining notes are on the crystal's structure and ground state.", "Its volume ends 6% smaller than in the measured structure from which it began. The calculation leaves out thermal and zero-point expansion."]}, "run_times": {"this_property": ["HSE06 single point with band energies (80 atoms, 10 k-points, bands at 4 k-points): 45 s on 32 vCPUs (AMD EPYC).", "r²SCAN+rVV10 single point with independent-particle optics (80 atoms, 81 k-points, 307 bands, k·p interpolation between the k-points): 2.2 min on 16 vCPUs (AMD EPYC).", "r²SCAN+rVV10 single point with independent-particle optics (80 atoms, 81 k-points, 1 k-point for the optics, 111 empty bands): 2.2 min on 16 vCPUs (Intel Xeon).", "Together these used 94 vCPU-minutes."]}}